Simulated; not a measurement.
{"material": "amorphous TiO₂", "defect": "holes trapped by the film itself, singly and as a closed-shell pair", "method": "These results are calculated by density functional theory, in the hybrid HSE06 unless a key names another functional. The film is modelled by 6 periodic cells, with no surface, which were chosen from 8 for a low energy and a wide gap. First the learned potential PET-MAD-S 1.6 quenched them from the melt at about 50 K/ps, with springs to keep hot anions from pairing. r²SCAN then aged each by keeping whichever of over 100 local disturbances lowered it, and r²SCAN+rVV10 relaxed it to zero stress. Plain r²SCAN then relaxed its atoms once more. Each site is one cell, with the deepest trap that was found in it at each charge. A pair can lie elsewhere than a single carrier, or switch several bonds, so U needn't be one trap's. Our plane-wave PAW DFT code relaxed each charge at fixed volume and spin, first in r²SCAN (500 eV) from distorted starts and from the neighbouring charges' structures, and then in HSE06 (450 eV) from the best of those, at Γ. Spin–orbit coupling and zero-point motion are left out. Charged cells have Kumagai and Oba's correction, and vertical levels that of Gake et al., both in our own code, with the film's dielectric constants from perturbation theory in r²SCAN, at Γ in one to three of its cells.", "known_error": "In our tests, mostly on vacancies, H and main-group guests in oxides and nitrides, a site's thermodynamic level in HSE06 moved by 0.05 eV in VASP at the same structures (root mean square), by 0.2 in a cell four times as large, and by 0.2 with 60% more starts, which moved a mean of six sites by 0.1. Most hardly moved, and a few by 1 eV or more. Those starts moved HSE06's vertical levels by 0.4 eV, and formation energies in both HSE06 and r²SCAN by 0.2, apart from two sites in Si₃N₄. Where we compared them, HSE06's gaps of such cells lay from about 1.5 eV under measured ones (SiO₂ and AlN) to about 1 over (Nb₂O₅), so whether a level near an edge is in a real film's gap isn't settled.", "check_against_measurements": "In HSE06, eleven vertical levels in amorphous oxides were 0.9 eV from measured absorption, photoemission and detrapping energies (root mean square), which misses our bar of 0.6, though an absorption also has the attraction that these leave out. The error in a change was 1.2 eV, against 2.1 for predicting none. HSE06's thermodynamic levels in two silicate glasses failed against redox potentials in melts: under 80% of pairs were in order, and changes were worse than predicting none. A melt compensates each charge and these cells don't, and the errors follow the defect's charge, by about 1 eV for each unit.", "definitions": "A level is the Fermi level at which two relaxed charges are equal in energy, whatever barrier lies between them. A vertical level keeps the atoms of its first charge, and has no attraction between electron and hole. Each method's edges are its own highest filled and lowest empty levels of the same cell with nothing added. They can be tail states, and they and the film's own traps can lie on the miscoordinated atoms that a fast quench leaves. U is the level at which a charge gains an electron less that at which it loses one. A carrier counts as spread if under about half of it lies in a sphere of 15 atoms' volume. So small a cell can't hold a shallow, hydrogen-like state. A state with no unpaired electron is spin-restricted. Each method has its own state of each charge, which is the lowest that it found, except that one with a spread carrier has to be 0.7 eV lower to count. Charges that weren't tried can be lower, as the film itself can trap further carriers. A bond is any contact within 0.45 Å of the covalent radii's sum that no third atom bridges at over 80°. An atom's spin or share is that in its Voronoi cell.", "charges_tried": ["+2", "+1", "0"], "site": "4 of 6", "the_host_cells_atoms_by_number_of_bonds_in_r2scan": {"O": {"2": 16, "3": 46, "4": 10}, "Ti": {"4": 2, "5": 7, "6": 22, "7": 5}}, "structure_before_relaxing_made_from_the_r2scan_host": {"lattice_angstrom": [[10.589, 0.21, 0.247], [0.209, 10.843, 0.093], [0.248, 0.098, 10.787]], "positions_angstrom": {"O1": [4.36, 4.48, 0.69], "O2": [4.4, 3.55, 3.91], "O3": [6.6, 5.68, 9.8], "O4": [8.26, 1.69, 6.59], "O5": [0.23, 1.23, 9.55], "O6": [7.53, 3.65, 0.26], "O7": [5.27, 7.75, 9.95], "O8": [6.3, 8.4, 4.4], "O9": [2.71, 1.0, 9.96], "O10": [9.65, 1.86, 1.42], "O11": [5.15, 6.38, 3.42], "O12": [9.17, 4.1, 5.79], "O13": [9.73, 1.47, 4.36], "O14": [2.16, 7.64, 7.29], "O15": [6.7, 1.44, 4.33], "O16": [5.92, 8.26, 1.43], "O17": [1.65, 4.91, 0.65], "O18": [1.21, 3.0, 5.16], "O19": [9.97, 8.36, 7.82], "O20": [5.02, 11.01, 8.32], "O21": [1.53, 2.36, 2.55], "O22": [9.52, 4.67, 0.93], "O23": [6.15, 6.33, 6.13], "O24": [5.36, 10.74, 5.59], "O25": [3.48, 8.51, 4.7], "O26": [8.58, 3.46, 3.26], "O27": [1.55, 10.95, 1.4], "O28": [8.72, 2.81, 9.04], "O29": [8.7, 8.13, 2.75], "O30": [2.65, 4.91, 3.05], "O31": [4.94, 8.17, 7.07], "O32": [1.84, 6.01, 9.26], "O33": [10.25, 10.26, 3.14], "O34": [4.23, 5.68, 8.46], "O35": [10.91, 2.48, 7.53], "O36": [5.1, 2.55, 6.89], "O37": [10.17, 9.68, 0.49], "O38": [9.34, 7.13, 9.93], "O39": [0.26, 6.91, 0.8], "O40": [6.67, 3.71, 5.25], "O41": [6.74, 1.2, 0.63], "O42": [2.88, 9.31, 10.65], "O43": [2.73, 1.71, 7.47], "O44": [11.11, 8.79, 5.41], "O45": [5.82, 2.89, 9.52], "O46": [7.45, 5.16, 7.65], "O47": [3.3, 1.69, 4.91], "O48": [8.9, 10.67, 8.82], "O49": [8.42, 9.99, 5.31], "O50": [7.3, 6.3, 1.31], "O51": [4.2, 1.84, 1.37], "O52": [4.95, 10.31, 0.23], "O53": [2.67, 10.22, 6.71], "O54": [0.58, 3.67, 9.79], "O55": [10.02, 5.3, 8.28], "O56": [1.89, 4.13, 7.5], "O57": [6.98, 10.3, 2.7], "O58": [10.8, 6.26, 3.55], "O59": [3.26, 3.32, 9.47], "O60": [7.68, 5.84, 3.73], "O61": [0.97, 5.72, 5.89], "O62": [1.43, 8.18, 2.59], "O63": [10.82, 11.07, 6.74], "O64": [1.62, 10.93, 4.31], "O65": [6.15, 3.85, 2.23], "O66": [8.93, 6.74, 6.02], "O67": [0.88, 9.55, 8.85], "O68": [3.35, 6.85, 1.35], "O69": [7.35, 7.69, 8.48], "O70": [3.64, 5.91, 5.79], "O71": [7.95, 9.17, 10.67], "O72": [3.68, 9.83, 2.31], "Ti73": [6.67, 10.25, 0.93], "Ti74": [4.72, 7.19, 5.14], "Ti75": [4.5, 4.93, 2.55], "Ti76": [3.33, 4.97, 10.17], "Ti77": [9.33, 1.34, 7.91], "Ti78": [10.54, 7.0, 5.12], "Ti79": [0.19, 1.1, 2.45], "Ti80": [3.29, 0.39, 0.86], "Ti81": [7.06, 7.41, 10.6], "Ti82": [7.59, 5.26, 5.56], "Ti83": [10.26, 8.7, 2.05], "Ti84": [9.67, 3.01, 10.75], "Ti85": [5.87, 6.61, 8.03], "Ti86": [2.47, 3.14, 3.86], "Ti87": [4.48, 9.92, 6.96], "Ti88": [1.69, 1.22, 5.97], "Ti89": [2.62, 5.83, 7.33], "Ti90": [1.63, 6.22, 1.99], "Ti91": [8.24, 2.57, 4.84], "Ti92": [4.11, 8.37, 0.59], "Ti93": [1.15, 9.03, 7.07], "Ti94": [7.24, 4.03, 9.18], "Ti95": [2.43, 9.41, 3.56], "Ti96": [5.74, 2.72, 0.76], "Ti97": [8.95, 6.79, 8.0], "Ti98": [1.48, 10.5, 10.35], "Ti99": [6.82, 10.24, 4.49], "Ti100": [10.8, 4.31, 6.84], "Ti101": [9.6, 9.2, 9.55], "Ti102": [10.9, 5.87, 10.48], "Ti103": [1.59, 2.42, 8.87], "Ti104": [5.2, 2.29, 5.07], "Ti105": [4.44, 1.93, 8.4], "Ti106": [7.01, 7.44, 2.92], "Ti107": [10.11, 10.49, 5.02], "Ti108": [7.96, 4.62, 2.05]}}, "gap_in_hse06_ev": 4.23, "gap_in_r2scan_ev": 2.96, "levels": [{"charges": "+2/+1", "above_valence_edge_in_hse06_ev": 2.2, "below_conduction_edge_in_hse06_ev": 2.04, "above_valence_edge_in_r2scan_ev": 1.23}, {"charges": "+1/0", "above_valence_edge_in_hse06_ev": 1.08, "below_conduction_edge_in_hse06_ev": 3.15, "above_valence_edge_in_r2scan_ev": 0.41}, {"charges": "+2/0", "above_valence_edge_in_hse06_ev": 1.64, "below_conduction_edge_in_hse06_ev": 2.6, "above_valence_edge_in_r2scan_ev": 0.82}], "vertical_levels": [{"from_charge": "+1", "to_charge": "0", "above_valence_edge_in_hse06_ev": 2.91, "below_conduction_edge_in_hse06_ev": 1.32}], "u_by_charge_in_hse06_ev": {"+1": -1.11}, "states_in_hse06": [{"charge": "+2", "unpaired_electrons": 0, "carriers": "bound", "lowest_of_the_charges_tried_at_fermi_levels": "below 1.64 eV", "correction_included_in_hse06_ev": 0.18, "new_bonds_between_anions": ["O17–O32 at 1.45 Å"], "trapped_pairs": [{"what": "two holes, in a new bond", "mainly_on": [{"atom": "O17", "bonds": "O at 1.45, Ti at 1.98, Ti at 2.08, Ti at 2.31 Å"}, {"atom": "O32", "bonds": "O at 1.45, Ti at 1.98, Ti at 2.06 Å"}]}], "unpaired_electrons_tried_in_either_method": [0], "starts": {"HSE06": 2, "r²SCAN": 12}, "largest_force_ev_per_angstrom": 0.019, "relaxed_positions_of_atoms_that_moved_over_0.15_angstrom": {"O14": [2.05, 7.5, 7.47], "O17": [1.85, 5.11, 0.35], "O24": [5.33, 10.55, 5.59], "O30": [2.56, 4.89, 2.84], "O32": [2.0, 5.94, 9.88], "O34": [4.21, 5.66, 8.31], "O38": [9.2, 7.04, 9.99], "O55": [10.1, 5.41, 8.33], "O68": [3.4, 6.91, 1.49], "O70": [3.65, 5.9, 5.6], "Ti76": [3.66, 4.89, 9.98], "Ti89": [2.68, 5.82, 7.06], "Ti90": [1.66, 6.38, 1.99], "Ti102": [10.58, 5.85, 10.53]}}, {"charge": "+1", "unpaired_electrons": 1, "carriers": "bound", "correction_included_in_hse06_ev": 0.04, "atoms_with_most_spin": [{"atom": "O17", "spin": 0.52, "bonds": "Ti at 1.96, Ti at 1.97, Ti at 2.19 Å"}, {"atom": "O32", "spin": 0.46, "bonds": "Ti at 1.93, Ti at 1.98, Ti at 2.47 Å"}], "other_minima": [{"uncorrected_energy_over_this_in_hse06_ev": 0.08, "unpaired_electrons": 1}], "unpaired_electrons_tried_in_either_method": [1], "starts": {"HSE06": 6, "r²SCAN": 9}, "largest_force_ev_per_angstrom": 0.015, "relaxed_positions_of_atoms_that_moved_over_0.15_angstrom": {"O17": [1.74, 4.99, 0.55], "O24": [5.34, 10.55, 5.61], "O32": [1.88, 6.02, 9.51], "Ti76": [3.45, 4.93, 10.05], "Ti89": [2.66, 5.83, 7.18], "Ti102": [10.74, 5.86, 10.53]}}, {"charge": "0", "unpaired_electrons": 0, "lowest_of_the_charges_tried_at_fermi_levels": "above 1.64 eV", "unpaired_electrons_tried_in_either_method": [0], "starts": {"HSE06": 2, "r²SCAN": 4}, "largest_force_ev_per_angstrom": 0.018, "relaxed_positions_of_atoms_that_moved_over_0.15_angstrom": {"O24": [5.35, 10.58, 5.61]}}]}